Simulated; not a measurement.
{"formula": "Rb2Sc2Bi2S", "space_group": "I4/mmm", "property": "electric field gradients and quadrupole couplings", "method": {"name": "r²SCAN+rVV10", "program": "dft", "known_error": "In our tests on 74 crystals, 83 quadrupole couplings of various elements lay typically 10% from the measured ones, and within 25% four times in five, though small ones can be far off."}, "notes": ["The gradients are for atoms at rest. Vzz is the tensor's principal value of largest size. A coupling is the size of eQVzz/h, for the isotope's tabulated quadrupole moment Q (Stone, IAEA, INDC(NDS)-0833, 2021, and for Bi arXiv:2503.19488). The gradients are calculated with harder PAW data than usual, which can change the gradients at elements other than Bi by about a tenth.", "Spin–orbit coupling is left out, which can move the gradients at and beside Bi. In our tests it moved some heavy elements' by next to nothing, and Bi's in Bi₂Se₃ by over half."], "caution": "Some of these results are doubtful; see the notes after them.", "structure": {"cell": {"a": 4.96, "c": 18.55}, "sites": [["Rb", "4e", 0, 0, 0.1802], ["Sc", "4c", 0, 0.5, 0], ["Bi", "4e", 0, 0, 0.3935], ["S", "2a", 0, 0, 0]], "relaxed_in": "r²SCAN+rVV10", "starting_structure": "a calculated one from the Alexandria database"}, "values": {"sites": {"Rb": {"Vzz_1e21_V_per_m2": -1.46, "asymmetry": 0.0, "isotope": "87Rb", "quadrupole_coupling_size_MHz": 4.71, "highest_NQR_line_MHz": 2.35}, "Sc": {"Vzz_1e21_V_per_m2": -3.95, "asymmetry": 0.79, "isotope": "45Sc", "quadrupole_coupling_size_MHz": 21.0, "highest_NQR_line_MHz": 4.2}, "Bi": {"Vzz_1e21_V_per_m2": -5.6, "asymmetry": 0.0, "Vzz_axis": "along c", "isotope": "209Bi", "quadrupole_coupling_size_MHz": 57.2, "highest_NQR_line_MHz": 9.53}, "S": {"Vzz_1e21_V_per_m2": -0.94, "asymmetry": 0.0, "isotope": "33S", "quadrupole_coupling_size_MHz": 1.58, "highest_NQR_line_MHz": 0.792}}}, "ground_state": {"method": "r²SCAN+rVV10", "program": "dft", "energy_above_hull_meV_per_atom": 0, "magnetic_order": "none"}, "notes_on_the_results": {"notes": ["At Bi, a coarser mesh of k-points changes the gradient by 9%.", "By Löwdin's projections, Bi's p orbital along the axis of Vzz holds 1.43 electrons, and the two across it 1.42 each on average. These counts move charge from anions to cations, so they compare only between sites with like neighbours, and to about 0.03 electron. In our tests an imbalance of under 0.2 electron followed the gradient poorly.", "At Rb, Sc and S, a coarser mesh of k-points may change the gradient by up to a quarter, or by 0.04 × 10²¹ V/m² where it is small.", "The remaining notes are on the crystal's structure and ground state.", "Spin–orbit coupling takes the ground state's density of states at the Fermi level from 0.19 to 0.06 per eV per atom."]}, "run_times": {"this_property": ["r²SCAN+rVV10 single point with electric field gradients, 2 runs (7 atoms, 800 eV cutoff): 20 s (972 k-points) and 31 s (1,728 k-points) on 16 vCPUs.", "r²SCAN+rVV10 single point (7 atoms, 392 k-points): 37 s on 4 vCPUs (Intel Xeon).", "Together these used 16 vCPU-minutes."]}}